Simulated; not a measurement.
{"formula": "MgAg4Sn", "space_group": "C2/m", "property": "orbital make-up of the electronic states", "method": {"name": "r²SCAN, with Löwdin's projections of the states", "program": "our DFT code", "known_error": "In our tests on 61 crystals, our DFT code and VASP agreed within 0.05 eV on a centre and 1 point on a share nine times in ten, but another choice of orbitals often changes a share by 10 to 60% of itself, and typically moves a centre by 0.1 eV, or by 0.3 for an early metal's d and 0.7 for a metal's p."}, "notes": ["Our DFT code projects the states on free atoms' orbitals, made orthogonal by Löwdin's method, and our own script averages over energy, so counts and shares are approximate.", "A shell's centre is the mean energy of the middle 80% of its filled states, over all its element's atoms, and its marks are the means around their 10% and 90% points. Its count includes its share of the bonds, so a formally empty shell has one too.", "Energies are from the Fermi level, and states are counted down to −12 eV, or −17 for Sn 5s and Sn 5p. A shell may have gaps between its marks, so its centre is a mean and needn't be a level. Weight in a distant band can pull a mark far out, and the centre too.", "Densities of states are of both spins, and are converged to about 5%, except beside narrow peaks and in dips. Those at the Fermi level are averaged over about 0.1 eV, so beside a steep edge they take in its tail.", "These states are calculated without spin–orbit coupling, which would split Sn 5p.", "The remaining notes are on the crystal's structure and ground state.", "r²SCAN puts grey tin, the reference for Sn, about 0.1 eV per atom too far below white tin, the metal (against the real difference in Mehl et al., arXiv:2010.07168). So a metal's formation energy can be about 0.1 eV too high for each Sn atom, as our fit to measured intermetallics also finds, with a wide scatter. That changes its energy above the hull only where elemental Sn is a competing phase."], "caution": "Some of these results are doubtful; see the notes after them.", "structure": {"cell": {"a": 9.244, "b": 4.141, "c": 6.076, "beta": 106.95}, "sites": [["Mg", "2a", 0, 0, 0], ["Ag", "4i", 0.3312, 0, 0.6752], ["Ag", "4i", 0.3341, 0, 0.1551], ["Sn", "2c", 0, 0, 0.5]], "relaxed_in": "r²SCAN", "starting_structure": "a calculated one from the Alexandria database"}, "values": {"filled_shells": {"Ag 4d": {"electrons_per_atom": 9.9, "centre_eV": -5.21, "lower_mark_eV": -6.2, "upper_mark_eV": -4.1}, "Sn 5s": {"electrons_per_atom": 1.7, "centre_eV": -7.52, "lower_mark_eV": -9.5, "upper_mark_eV": -1.9}, "Sn 5p": {"electrons_per_atom": 3.4, "centre_eV": -3.28, "lower_mark_eV": -6.5, "upper_mark_eV": -0.6}}, "states_at_the_fermi_level_per_eV_per_atom": 0.25, "mean_states_per_eV_per_atom_in_ranges_from_the_fermi_level": {"−1.5 to 0 eV": 0.28, "−0.3 to 0 eV": 0.25, "0 to 0.3 eV": 0.27, "0 to 1.5 eV": 0.28}, "shares_at_the_fermi_level_percent": {"Sn 5p": 31, "Ag 4d": 9, "Sn 5s": 5, "the rest": 54}, "states_at_the_fermi_level_per_eV_per_atom_of_its_element": {"Ag 4d": 0.034, "Sn 5s": 0.08, "Sn 5p": 0.46}}, "ground_state": {"method": "r²SCAN", "program": "our DFT code", "energy_above_hull_meV_per_atom": 29, "magnetic_order": "none"}, "notes_on_the_results": {"notes": ["Within 1.5 eV of the Fermi level the density of states, per eV and atom and averaged over about 0.1 eV, is highest (0.33) at +0.75 eV. Within 1.5 eV of the Fermi level it is lowest (0.25) at the Fermi level.", "The rest of the states lies in shells that aren't named, such as most elements' outer s, or in no orbital, as between the atoms. At the Fermi level it is so large that the named shells are a poor description. Most metals' empty p shells aren't projected on, so their neighbours' counts and shares take in part of that weight."]}, "run_times": {"this_property": ["Our DFT code, r²SCAN single point with density of states (6 atoms, 600 k-points, 3,888-point k-mesh for the density of states): 20 s on 16 vCPUs (AMD EPYC)."]}}